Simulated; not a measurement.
{"formula": "SrS2", "space_group": "I4/mcm", "property": "point defect", "of": {"defect": "P on S's site"}, "method": {"name": "DD-RSH-CAM supercell at one k-point, with the atoms held where r²SCAN left them after a search in PBEsol, and corrected for its size", "program": "VASP 6.6.1, with our DFT code for the band gap and the permittivities, and pydefect 0.10.1 for the correction", "known_error": "Four deep acceptors' levels were 0.4 to 1.2 eV deeper than measured."}, "notes": ["Charges from +1 to −1 were calculated, in a supercell of 48 atoms whose images lie 11.6 Å apart. There, at one mean-value k-point, away from Γ, VASP relaxed eleven defect structures with PBEsol, and then, with r²SCAN, the best at each charge that the defect held. A relaxation stops, often at its first step in the second functional, once it is predicted to gain under 4 meV more in the first or 8 meV in the second, and that gain is counted. One that runs out of steps may have up to 50 meV left. The size correction (after Kumagai and Oba) uses a static permittivity of 9.2 to 9.5 by axis.", "VASP then ran DD-RSH-CAM on four of the defect's structures and on the perfect cell, with the atoms held. Those are the states that were stable in r²SCAN or might become so, and the hybrid hasn't tested any other charge. The valence-band top is the perfect cell's highest level, moved by r²SCAN's step from its k-point to the true top, and the gap of 3.0 eV is DD-RSH-CAM's by our DFT code. DD-RSH-CAM's share of exact exchange falls from 100% at short range to 20% at long range, which is the inverse of the crystal's electronic permittivity, and is half way between at 0.4 Å.", "Each charge's spin was chosen at a k-point that splits degenerate levels, and in PBEsol unless another came close there, so a higher one may be the true one. Only the nearest neighbours are listed, so longer bonds may be left out.", "The remaining notes are on the crystal's structure and ground state.", "The measured crystal that matches it was made under high pressure, and may be only metastable at normal pressure.", "The gap in r²SCAN is typically 20 to 30% too narrow, by our tests."], "caution": "Some of these results are doubtful; see the notes after them.", "values": {"host_band_gap_eV": 3.0, "stable_charges": [1, 0, -1], "further_charges_may_be_stable": true, "transition_levels": [{"charges": "+1/0", "above_valence_band_eV": 0.34, "below_conduction_band_eV": 2.66}, {"charges": "0/-1", "above_valence_band_eV": 0.97, "below_conduction_band_eV": 2.03}]}, "structure": {"cell": {"a": 6.128, "c": 7.683}, "sites": [["Sr", "4a", 0, 0, 0.25], ["S", "8h", 0.1218, 0.6218, 0]], "relaxed_in": "r²SCAN", "starting_structure": "a measured one from the Crystallography Open Database"}, "ground_state": {"method": "r²SCAN", "program": "our DFT code", "energy_above_hull_meV_per_atom": 22, "magnetic_order": "none"}, "notes_on_the_results": {"notes": ["As the Fermi level rises through the gap, the defect's charge goes from +1 to 0, then −1. (+1/0) lies 0.34 eV above the valence-band top and 2.66 eV below the conduction-band bottom. (0/−1) lies 0.97 eV above the valence-band top and 2.03 eV below the conduction-band bottom.", "Counting from the valence-band top, the study from r²SCAN's energies, in HSE06's gap of 2.4 eV, has (0/−1) at 0.76 eV. That puts (0/−1) 1.59 eV below HSE06's conduction-band bottom. That study's energy at a charge of 0 isn't plain r²SCAN's, whose self-interaction tends to spread a carrier. The trapped hole's energy is taken from its orbital, as calculated in the same structure without that carrier.", "At a charge of −1, it has 2 S at 2.14 to 2.22 Å, where S had 1 S at 2.11 Å, and lies 0.4 Å off the site, and one S atom has moved 0.9 Å towards the defect's site. At a charge of 0, with one unpaired electron and 64% of the atoms' spin on one P, it has 2 S at 2.05 to 2.10 Å, where S had 1 S at 2.11 Å, and lies 0.5 Å off the site, and one S atom has moved 1.0 Å towards the defect's site. At a charge of +1, with two unpaired electrons and 55% of the atoms' spin on one P, it has 1 S at 2.03 Å, where S had 1 S at 2.11 Å.", "At a charge of −1, DD-RSH-CAM leaves a force of 0.9 eV/Å, net of any in the perfect cell, on an atom, so that state might gain up to some tenths of an eV by relaxing. With self-interaction taken out, the study in r²SCAN traps a hole 0.76 eV from the valence-band top, at a charge of 0. Methods can differ by half an eV or more on such a carrier, even on one structure.", "No starting structure put a second hole into the first one's distortion, so a state with two may lie lower than any here, which would deepen its level or add one.", "The remaining notes are on the crystal's structure and ground state.", "Only estimates put some other structures of this formula higher, so one may still be lower. They rest partly on a stored DFT result in ABINIT's r²SCAN, shifted by a fit to the scale of our DFT code's r²SCAN, and partly on a structure that a learned potential relaxed, and DFT didn't."]}, "run_times": {"this_property": ["Our DFT code, r²SCAN DFPT permittivity and Born charges with their ground state (6 atoms, 5×5×5 k-mesh, further k-points of its own for the field's response): 20 s on 4 vCPUs (AMD EPYC).", "Our DFT code, RPA@r²SCAN dielectric matrix at one q-point with its ground state (6 atoms, 4 k-points, 1,295 empty bands, 150 eV screening cutoff): 75 s on 16 vCPUs (Intel Xeon).", "Our DFT code, DD-RSH-CAM single point (6 atoms, 75 k-points): 15 s on 16 vCPUs (Intel Xeon).", "Our DFT code, DD-RSH-CAM's screened stand-in single point with band energies (6 atoms, 75 k-points, bands at 4 k-points): 19 s on 16 vCPUs (Intel Xeon).", "Our DFT code, r²SCAN single point (6 atoms, 75 k-points): 6 s on 4 vCPUs (Intel Xeon Platinum 8259CL).", "Our DFT code, HSE06 single point with band energies (6 atoms, 75 k-points, bands at 4 k-points): 20 s on 16 vCPUs (Intel Xeon).", "Our DFT code, r²SCAN single point with band energies (6 atoms, 5×5×5 k-mesh, bands at 4 k-points): 7 s on 4 vCPUs (Intel Xeon).", "Our DFT code, r²SCAN DFPT Γ-point phonons, permittivity and Born charges with their ground state (6 atoms, 5×5×5 k-mesh, further k-points of its own for the field's response): 10 s on 16 vCPUs (AMD EPYC).", "pydefect, finite-size charge corrections, 30 runs: 2 to 4 s each on 4 vCPUs (AMD EPYC), summing to 89 s.", "Its runs, timed or not, include those on the perfect crystal, and the semilocal search for the defect's structures."]}}